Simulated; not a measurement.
{"formula": "KAl3(SO4)2(OH)6", "space_group": "R-3m", "property": "relaxed structure and ground state", "method": {"name": "HSEsol", "program": "dft", "in_general": "The crystal is relaxed with density functional theory in a plane-wave PAW code, using HSEsol, a hybrid of PBEsol with a quarter of exact exchange at short range, with spin. DFT starts from a learned potential's guess (PET-MAD or PET-OMat) where that lies near the starting structure, and from the starting structure too where the guess goes far. A few collinear magnetic orders are tried wherever a moment survives, and the relaxation keeps the starting symmetry unless such an order lowers it. All this is at 0 K, for perfectly ordered crystals, without zero-point energy, spin–orbit coupling, a Hubbard U or long-range dispersion forces. Here r²SCAN relaxes each crystal first and searches its magnetic orders. HSEsol then relaxes it again on a coarser k-mesh, and its energy is corrected to the usual mesh by the change that r²SCAN shows between the two. In HSE06, where we tested it, that leaves an error of about 2 meV per atom in an insulator, and up to 20 in a metal. Where both functionals give a crystal no moments and a gap of over 0.15 eV, and r²SCAN shows that the coarser mesh displaces its structure, that is corrected in the same way.", "caveats": ["HSEsol keeps HSE06's screening length, which HSE06's authors chose partly by its agreement with 13 solids' measured band gaps, and this crystal may have been among them."]}, "values": {"volume_Å3_per_atom": 9.16, "density_g_per_cm3": 2.89, "formation_energy_eV_per_atom": -2.016, "band_gap_eV": 7.8, "least_direct_gap_eV": 8.33, "magnetic_order": "none"}, "structure": {"cell": {"a": 6.947, "c": 17.091}, "sites": [["K", "3a", 0, 0, 0], ["Al", "9d", 0.5, 0, 0.5], ["H", "18h", 0.1364, 0.8636, 0.5541], ["S", "6c", 0, 0, 0.3037], ["O", "6c", 0, 0, 0.3885], ["O", "18h", 0.1151, 0.8849, 0.7258], ["O", "18h", 0.1264, 0.8736, 0.14]], "relaxed_in": "HSEsol", "starting_structure": "a measured one from the Crystallography Open Database", "before_relaxation": {"space_group": "R-3m", "cell": {"a": 7.02, "c": 17.223}, "sites": [["K", "3a", 0, 0, 0], ["Al", "9d", 0.5, 0, 0.5], ["H", "18h", 0.1593, 0.8407, 0.5467], ["S", "6c", 0, 0, 0.3029], ["O", "6c", 0, 0, 0.3871], ["O", "18h", 0.1155, 0.8845, 0.7266], ["O", "18h", 0.1259, 0.8741, 0.1426]]}}, "measured": ["Measured at an unlisted temperature: a = 7.020 Å and c = 17.223 Å (Neues Jahrbuch für Mineralogie, Monatshefte, page 406, 1976; COD 9009284). The relaxed volume is 2.8% smaller. In the measured cell, the relaxed fractional coordinates put every atom but H within 0.05 Å of its measured place, and every H within 0.31 Å. A measured place of H is often rough, above all where it was found with X-rays, which hardly see H and put it too near the atom that it is bonded to."], "notes_on_the_results": {"notes": ["Relaxed KAl₃(SO₄)₂(OH)₆: space group R-3m, 26 atoms in the primitive cell, 9.16 Å³ per atom, 2.89 g/cm³", "Neighbours: K has 12 O (6 at 2.81 and 6 at 2.84 Å) [distorted KO₁₂ icosahedron]. Al has 6 O (4 at 1.87 and 2 at 1.94 Å) [AlO₆ octahedron]. H has 1 O at 0.97 Å, and faces 1 O at 1.91 Å (O–H···O 178°). S has 4 O (1 at 1.45 and 3 at 1.47 Å). O1 has 1 S at 1.45 Å. O2 has 1 S at 1.47 Å, 1 Al at 1.94 Å (S–O–Al 129°) and 1 K at 2.81 Å. O3 has 1 H at 0.97 Å, 2 Al at 1.87 Å (Al–O–Al 137°) and 1 K at 2.84 Å. The shortest Al–Al distance is 3.47 Å and K–Al 3.48 Å.", "DFT ends in this structure both from the starting structure and from a learned potential's guess.", "Formation energy: −2.016 eV per atom, from bcc K (space group Im-3m), fcc Al (space group Fm-3m), H₂ molecules, orthorhombic S₈ (space group Fddd) and O₂ molecules.", "Magnetism: no moments.", "r²SCAN had relaxed the crystal to 9.36 Å³ per atom.", "Band gap (HSEsol): 7.80 eV, indirect, from the zone-boundary point k = (0.5, 0, 0.5) to Γ. The least direct gap is 8.33 eV, at Γ. On this structure r²SCAN's gap is 6.68 eV, and its least direct gap is 7.22 eV. Here k is in the reciprocal axes of the conventional cell."]}, "run_times": {"this_calculation": ["r²SCAN single point, 5 runs (26 atoms): from 6 s (16 k-points) to 17 s (50 k-points, spin-polarised) on 4 vCPUs (AMD EPYC), summing to 64 s.", "r²SCAN relaxation (26 atoms, 50 k-points, 6 steps): 12 s on 16 vCPUs (Intel Xeon).", "r²SCAN relaxation (26 atoms, 3×3×3 k-mesh, 10 steps): 23 s on 4 vCPUs (AMD EPYC).", "HSEsol relaxation (26 atoms, 16 k-points, 6 steps): 50 s on 16 vCPUs (AMD EPYC).", "r²SCAN single point with band energies (26 atoms, 50 k-points, bands at 33 k-points): 6 s on 16 vCPUs (AMD EPYC).", "r²SCAN single point with band energies (26 atoms, 50 k-points, bands at 8 k-points): 7 s on 4 vCPUs (AMD EPYC).", "HSEsol single point with band energies (26 atoms, 3×3×3 k-mesh, bands at 1 k-point): 20 s on 16 vCPUs (AMD EPYC).", "Together these used 30 vCPU-minutes."]}}